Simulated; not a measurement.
{"material": "KNbO₃/Ba₀.₅Pb₀.₅Zr₀.₇₅Ti₀.₂₅O₃ on KNbO₃(001)", "family": "junctions of perovskite oxides", "design": {"substrate": "KNbO3", "face": "001", "first": "KNbO3", "second": "Ba0.5Pb0.5Zr0.75Ti0.25O3"}, "junction": "KNbO₃/Ba₀.₅Pb₀.₅Zr₀.₇₅Ti₀.₂₅O₃ on KNbO₃(001)", "structure": "perovskite", "substrate": "KNbO₃", "face": "(001)", "method": {"program": "dft", "version": "0.2.0 for most permittivities and relaxations of superlattices", "settings": "PAW at 520 eV. Each layer is relaxed in r²SCAN as a strained bulk crystal. Its band edges are those of a dielectric-dependent hybrid, which is PBE0 with its share of exact exchange set once to the inverse of the layer's electronic permittivity in r²SCAN. r²SCAN adds the shifts from a finer k-mesh and from spin–orbit coupling. The potentials at the atoms of an r²SCAN superlattice line up the two layers, whose middles are held while the interfaces relax, and the barriers are the mean of its two interfaces'."}, "check_against_measurements": {"summary": "The barrier for holes was compared with five measured junctions (Schafranek et al., 2011; Treske et al., 2015; Baniecki et al., 2017; Kim et al., 2019; Hoffmann et al., 2026), which are too few for a verdict. Two of the five are photoemission values that their authors think 0.3 and 0.4 eV too small, and two more junctions were left out since laboratories disagree. Its mean error was 0.58 eV in a value, more than the measured values' mean size of 0.34 eV, and 0.43 eV in a change between two junctions, which beats predicting no change (0.73 eV) only through one of the five. Two barriers calculated as 1.1 eV were measured as 0.16 and 0.30 eV, and one calculated as −0.54 eV as 0.15 eV. HSE06, which hadn't been chosen beforehand, did better on the same five, with 0.37 eV in a value and 0.16 eV in a change. The barrier for electrons did worse than predicting no change, with a mean error of 1.2 eV on six junctions, whose values were derived from valence offsets and gaps, or from tunnelling fits that their authors call underestimates (Kim et al., 2017 and 2019; Cho et al., 2021). Alloys and the gaps are unchecked.", "properties": {"barrier for holes": {"bar": "missed, with too few cases, an error in a change of 0.43 eV, against a bar of 0.35 and 0.73 for predicting no change, and an error in a value of 0.58 eV, against a bar of 0.17", "least_change_taken_as_resolved": "0.75 eV"}}, "failed": {"barrier for electrons": "an error in a change of 0.83 eV, against a bar of 0.13 and 0.27 for predicting no change"}}, "warnings": "An alloy is one small ordered cell, the interfaces are undoped, and the atoms don't vibrate. Whether a layer could be grown, or would relax its strain, separate or take another structure, is untested. Each bulk layer keeps a centre of inversion, so a ferroelectric is calculated unpolarised. The superlattice's free planes can polarise. In five junctions with a titanate, barring their moves in the plane changed the r²SCAN line-up by up to 0.05 eV. Relaxed in the DFT code's r²SCAN, eleven alloys' lattice constants lay from 0.1% below to 0.8% above the interpolated ones, so an alloy's strains can be out by that much. Two B cations in equal amounts are in rock-salt order, whose gap may be far from a random alloy's. The layers share an AO plane at one interface and a BO₂ plane at the other, and the barriers are the mean of the two. Those planes leave no charge even where the cations' valences differ, so any electron gas is left out.", "definitions": "The barrier for electrons is the second layer's conduction edge less the first's, and that for holes is the first's valence edge less the second's. Of the four methods, the last is the result, and the only one that the check against measurements speaks of. The substrate only sets the lattice in the plane. Strain is positive under tension, against a lattice that in an alloy is interpolated linearly between calculated ones.", "barriers_from_the_first_layer_into_the_second_eV": {"r²SCAN": {"electrons": 1.138, "holes": -0.522}, "HSE06": {"electrons": 1.321, "holes": -0.773}, "dielectric-dependent hybrid": {"electrons": 1.28, "holes": -0.664}, "that hybrid with spin–orbit coupling": {"electrons": 1.303, "holes": -0.661}}, "calculated_alignment": "staggered (type II)", "layers": [{"material": "KNbO₃", "is_an_ordered_model_of_an_alloy": false, "strains_along_the_cell_vectors_in_the_plane_percent": [0.0, 0.0], "principal_strains_in_the_plane_percent": [0.0, 0.0], "strain_along_the_growth_percent": 0.0, "mean_bonds_A": {"Nb–O": 1.998}, "mean_B_O_B_angles_degrees": {"in the plane": 180.0, "across the plane": 180.0}, "electronic_permittivity_r2scan": 5.73, "share_of_exact_exchange": 0.174, "orbitals_of_the_edges_r2scan": {"valence": {"O 2p": 1.0}, "conduction": {"Nb 4d": 1.0}}, "gap_eV": {"r²SCAN": 1.947, "HSE06": 2.828, "dielectric-dependent hybrid": 2.934, "that hybrid with spin–orbit coupling": 2.889}, "structure_before_relaxing_A": {"symbols": ["O", "O", "O", "O", "O", "O", "O", "O", "O", "O", "O", "O", "Nb", "Nb", "Nb", "Nb", "K", "K", "K", "K"], "cell": [[5.652, 0.0, 0.0], [0.0, 5.652, 0.0], [0.0, 0.0, 7.992]], "positions": [[1.2717, 1.5543, -0.199828], [4.0977, 1.2717, 0.199828], [1.5543, 4.3803, -0.199828], [4.3803, 4.0977, 0.199828], [0.28256, 0.0, 1.998], [2.54344, 2.826, 1.998], [1.2717, 1.5543, 4.195828], [4.0977, 1.2717, 3.796172], [1.5543, 4.3803, 4.195828], [4.3803, 4.0977, 3.796172], [-0.28256, 0.0, 5.994], [3.10856, 2.826, 5.994], [0.0, 0.0, 0.0], [2.826, 2.826, 0.0], [0.0, 0.0, 3.996], [2.826, 2.826, 3.996], [2.826, 0.0, 1.998], [0.0, 2.826, 1.998], [2.826, 0.0, 5.994], [0.0, 2.826, 5.994]]}, "structure_after_relaxing_A": {"symbols": ["O", "O", "O", "O", "O", "O", "O", "O", "O", "O", "O", "O", "Nb", "Nb", "Nb", "Nb", "K", "K", "K", "K"], "cell": [[5.652, 0.0, 0.0], [0.0, 5.652, 0.0], [0.0, 0.0, 7.992261]], "positions": [[1.413109, 1.412932, 7.992041], [4.239109, 1.413068, 0.00022], [1.412891, 4.238932, 7.992041], [4.238891, 4.239068, 0.00022], [-0.000508, -0.000347, 1.998065], [2.826508, 2.825653, 1.998065], [1.413109, 1.412932, 3.99635], [4.239109, 1.413068, 3.99591], [1.412891, 4.238932, 3.99635], [4.238891, 4.239068, 3.99591], [5.652508, 0.000347, 5.994196], [2.825492, 2.826347, 5.994196], [0.0, -0.0, 0.0], [2.826, 2.826, 0.0], [0.0, -0.0, 3.99613], [2.826, 2.826, 3.99613], [2.825328, -0.000307, 1.998065], [0.000672, 2.825693, 1.998065], [2.826672, 0.000307, 5.994196], [-0.000672, 2.826307, 5.994196]]}}, {"material": "Ba₀.₅Pb₀.₅Zr₀.₇₅Ti₀.₂₅O₃", "is_an_ordered_model_of_an_alloy": true, "strains_along_the_cell_vectors_in_the_plane_percent": [-2.95, -2.95], "principal_strains_in_the_plane_percent": [-2.95, -2.95], "strain_along_the_growth_percent": 2.91, "mean_bonds_A": {"Zr–O": 2.086, "Ti–O": 1.978}, "mean_B_O_B_angles_degrees": {"in the plane": 164.1, "across the plane": 172.2}, "electronic_permittivity_r2scan": 5.52, "share_of_exact_exchange": 0.181, "orbitals_of_the_edges_r2scan": {"valence": {"O 2p": 0.771, "Pb 6s": 0.22, "Pb 6p": 0.005}, "conduction": {"O 2p": 0.01, "Zr 4d": 0.286, "Ti 3d": 0.687, "Pb 6p": 0.011}}, "gap_eV": {"r²SCAN": 2.563, "HSE06": 3.377, "dielectric-dependent hybrid": 3.549, "that hybrid with spin–orbit coupling": 3.531}, "structure_before_relaxing_A": {"symbols": ["O", "O", "O", "O", "O", "O", "O", "O", "O", "O", "O", "O", "Zr", "Zr", "Zr", "Ti", "Ba", "Pb", "Ba", "Pb"], "cell": [[5.652, 0.0, 0.0], [0.0, 5.652, 0.0], [0.0, 0.0, 8.385479]], "positions": [[1.2717, 1.5543, -0.209647], [4.0977, 1.2717, 0.209647], [1.5543, 4.3803, -0.209647], [4.3803, 4.0977, 0.209647], [0.282587, 0.0, 2.09637], [2.543413, 2.826, 2.09637], [1.2717, 1.5543, 4.402386], [4.0977, 1.2717, 3.983093], [1.5543, 4.3803, 4.402386], [4.3803, 4.0977, 3.983093], [-0.282587, 0.0, 6.289109], [3.108587, 2.826, 6.289109], [0.0, 0.0, 0.0], [2.826, 2.826, 0.0], [0.0, 0.0, 4.192739], [2.826, 2.826, 4.192739], [2.826, 0.0, 2.09637], [0.0, 2.826, 2.09637], [2.826, 0.0, 6.289109], [0.0, 2.826, 6.289109]]}, "structure_after_relaxing_A": {"symbols": ["O", "O", "O", "O", "O", "O", "O", "O", "O", "O", "O", "O", "Zr", "Zr", "Zr", "Ti", "Ba", "Pb", "Ba", "Pb"], "cell": [[5.652, 0.0, 0.0], [0.0, 5.652, 0.0], [-0.00835, -0.024939, 8.475741]], "positions": [[1.06521, 1.729774, 8.382689], [3.913696, 1.090128, 0.00397], [1.729954, 4.536933, 8.471771], [4.57844, 3.897286, 0.093053], [0.059721, 0.111134, 2.125825], [2.675571, 2.775643, 2.173176], [1.513528, 1.391724, 4.310701], [4.235382, 1.497577, 4.224413], [1.408268, 4.129484, 4.251328], [4.130122, 4.235337, 4.16504], [5.583929, -0.136073, 6.349917], [2.968079, 2.851418, 6.302565], [-0.0, 0.0, 0.0], [2.826, 2.826, -0.0], [-0.004175, -0.01247, 4.237871], [2.821825, 2.81353, 4.237871], [2.849897, -0.025244, 2.200819], [0.13512, 2.743504, 2.157003], [2.793753, 0.000305, 6.274922], [-0.14347, 2.883557, 6.318739]]}}], "superlattice": {"thicknesses_A": {"Ba₀.₅Pb₀.₅Zr₀.₇₅Ti₀.₂₅O₃": 23.3, "KNbO₃": 26.0}, "atoms_held": [1, 3, 6, 8, 11, 14, 17, 20, 23, 26, 29, 31, 34, 36, 39, 42, 45, 48, 51, 53, 56, 59, 63, 66, 70, 73, 76, 79, 82, 85, 89, 92, 95, 98, 102, 105, 108, 111, 115, 118], "structure_before_relaxing_A": {"symbols": ["O", "O", "O", "O", "O", "O", "O", "O", "O", "O", "O", "O", "O", "O", "O", "O", "O", "O", "O", "O", "O", "O", "O", "O", "O", "O", "O", "O", "O", "O", "O", "O", "O", "Zr", "Zr", "Zr", "Zr", "Zr", "Zr", "Zr", "Zr", "Ti", "Ti", "Ti", "Ba", "Ba", "Ba", "Pb", "Pb", "Pb", "Ba", "Ba", "Pb", "Pb", "Pb", "O", "O", "O", "O", "O", "O", "O", "O", "O", "O", "O", "O", "O", "O", "O", "O", "O", "O", "O", "O", "O", "O", "O", "O", "O", "O", "O", "O", "O", "O", "O", "O", "O", "O", "O", "O", "O", "O", "O", "Nb", "Nb", "Nb", "Nb", "Nb", "Nb", "Nb", "Nb", "Nb", "Nb", "Nb", "Nb", "Nb", "K", "K", "K", "K", "K", "K", "K", "K", "K", "K", "K", "K", "K"], "cell": [[5.652, 0.0, 0.0], [0.0, 5.652, 0.0], [-0.022962, -0.068582, 49.283136]], "positions": [[1.050597, 1.686131, 49.190084], [1.06521, 1.729774, 8.382689], [1.05686, 1.704835, 16.85843], [3.905346, 1.065189, 8.479711], [3.896996, 1.04025, 16.955452], [1.715342, 4.49329, 49.279166], [1.729954, 4.536933, 8.471771], [1.721604, 4.511994, 16.947512], [4.57009, 3.872347, 8.568794], [4.56174, 3.847408, 17.044535], [0.059721, 0.111134, 2.125825], [0.051371, 0.086195, 10.601566], [0.043021, 0.061256, 19.077307], [2.675571, 2.775643, 2.173176], [2.667221, 2.750704, 10.648917], [2.658871, 2.725765, 19.124658], [1.513528, 1.391724, 4.310701], [1.505178, 1.366785, 12.786442], [1.496828, 1.341846, 21.262183], [4.235382, 1.497577, 4.224413], [4.227032, 1.472638, 12.700154], [4.218682, 1.447699, 21.175895], [1.408268, 4.129484, 4.251328], [1.399918, 4.104545, 12.727069], [1.391568, 4.079606, 21.20281], [4.130122, 4.235337, 4.16504], [4.121772, 4.210398, 12.640781], [4.113422, 4.185459, 21.116522], [5.583929, 5.515927, 6.349917], [5.575579, 5.490988, 14.825658], [2.968079, 2.851418, 6.302565], [2.959729, 2.826479, 14.778306], [2.951379, 2.80154, 23.254047], [-0.0, 0.0, -0.0], [5.64365, 5.627061, 8.475741], [5.6353, 5.602122, 16.951482], [2.81765, 2.801061, 8.475741], [2.8093, 2.776122, 16.951482], [5.647825, 5.63953, 4.237871], [5.639475, 5.614591, 12.713612], [5.631125, 5.589652, 21.189353], [2.821825, 2.81353, 4.237871], [2.813475, 2.788591, 12.713612], [2.805125, 2.763652, 21.189353], [2.849897, 5.626756, 2.200819], [2.841547, 5.601817, 10.67656], [2.833197, 5.576878, 19.152301], [0.13512, 2.743504, 2.157003], [0.12677, 2.718565, 10.632744], [0.11842, 2.693626, 19.108485], [2.793753, 0.000305, 6.274922], [2.785403, 5.627366, 14.750663], [5.50853, 2.883557, 6.318739], [5.50018, 2.858618, 14.79448], [5.49183, 2.833679, 23.270221], [1.390147, 1.34435, 25.306133], [1.390146, 1.34435, 33.298394], [1.390147, 1.34435, 41.290655], [4.216147, 1.344486, 25.306573], [4.216146, 1.344486, 33.298834], [4.216146, 1.344486, 41.291095], [4.239109, 1.413068, 0.00022], [1.389929, 4.17035, 25.306133], [1.389928, 4.17035, 33.298394], [1.389929, 4.17035, 41.290655], [4.215928, 4.170486, 25.306573], [4.215928, 4.170486, 33.298834], [4.215928, 4.170486, 41.291095], [4.238891, 4.239068, 0.00022], [5.62853, 5.583071, 27.304418], [5.62853, 5.583071, 35.296679], [5.62853, 5.583071, 43.28894], [2.803546, 2.757071, 27.304418], [2.803546, 2.757071, 35.296679], [2.803546, 2.757071, 43.28894], [1.390146, 1.34435, 29.302703], [1.390146, 1.34435, 37.294964], [1.390146, 1.34435, 45.287225], [4.216147, 1.344486, 29.302263], [4.216147, 1.344486, 37.294524], [4.216146, 1.344486, 45.286785], [1.389928, 4.17035, 29.302703], [1.389929, 4.17035, 37.294964], [1.389928, 4.17035, 45.287225], [4.215928, 4.170486, 29.302263], [4.215928, 4.170486, 37.294524], [4.215928, 4.170486, 45.286785], [5.629546, 5.583765, 23.308288], [5.629546, 5.583765, 31.300549], [5.629546, 5.583765, 39.29281], [5.629546, 5.583765, 47.285071], [2.80253, 2.757765, 31.300549], [2.80253, 2.757765, 39.29281], [2.80253, 2.757765, 47.285071], [5.629038, 5.583418, 25.306353], [5.629038, 5.583418, 33.298614], [5.629038, 5.583418, 41.290875], [2.803038, 2.757418, 25.306353], [2.803038, 2.757418, 33.298614], [2.803038, 2.757418, 41.290875], [2.826, 2.826, 0.0], [5.629038, 5.583418, 29.302483], [5.629038, 5.583418, 37.294744], [5.629038, 5.583418, 45.287005], [2.803038, 2.757418, 29.302483], [2.803038, 2.757418, 37.294744], [2.803038, 2.757418, 45.287005], [2.802366, 5.583111, 27.304418], [2.802366, 5.583111, 35.296679], [2.802366, 5.583111, 43.28894], [5.62971, 2.757111, 27.304418], [5.62971, 2.757111, 35.296679], [5.62971, 2.757111, 43.28894], [2.80371, 5.583725, 23.308288], [2.80371, 5.583725, 31.300549], [2.80371, 5.583725, 39.29281], [2.80371, 5.583725, 47.285071], [5.628366, 2.757725, 31.300549], [5.628365, 2.757725, 39.29281], [5.628365, 2.757725, 47.285071]]}, "structure_after_relaxing_A": {"symbols": ["O", "O", "O", "O", "O", "O", "O", "O", "O", "O", "O", "O", "O", "O", "O", "O", "O", "O", "O", "O", "O", "O", "O", "O", "O", "O", "O", "O", "O", "O", "O", "O", "O", "Zr", "Zr", "Zr", "Zr", "Zr", "Zr", "Zr", "Zr", "Ti", "Ti", "Ti", "Ba", "Ba", "Ba", "Pb", "Pb", "Pb", "Ba", "Ba", "Pb", "Pb", "Pb", "O", "O", "O", "O", "O", "O", "O", "O", "O", "O", "O", "O", "O", "O", "O", "O", "O", "O", "O", "O", "O", "O", "O", "O", "O", "O", "O", "O", "O", "O", "O", "O", "O", "O", "O", "O", "O", "O", "O", "Nb", "Nb", "Nb", "Nb", "Nb", "Nb", "Nb", "Nb", "Nb", "Nb", "Nb", "Nb", "Nb", "K", "K", "K", "K", "K", "K", "K", "K", "K", "K", "K", "K", "K"], "cell": [[5.652, 0.0, 0.0], [0.0, 5.652, 0.0], [-0.022962, -0.068582, 49.283136]], "positions": [[1.483644, 1.303661, 49.417127], [1.06521, 1.729774, 8.382689], [1.115562, 1.644875, 16.881224], [3.905346, 1.065189, 8.479711], [3.916706, 1.043867, 16.981324], [1.33519, 4.02763, 49.424206], [1.729954, 4.536933, 8.471771], [1.735753, 4.503538, 16.968301], [4.57009, 3.872347, 8.568794], [4.590669, 3.811444, 16.96963], [0.037053, -0.124697, 2.164914], [0.051371, 0.086195, 10.601566], [-0.038096, -0.175242, 19.099422], [2.69097, 2.836191, 2.218108], [2.667221, 2.750704, 10.648917], [2.935315, 2.798935, 19.150738], [1.502723, 1.381349, 4.284452], [1.505178, 1.366785, 12.786442], [1.510581, 1.377154, 21.151134], [4.208629, 1.477508, 4.215379], [4.227032, 1.472638, 12.700154], [4.24606, 1.438769, 21.222841], [1.358158, 4.09141, 4.262801], [1.399918, 4.104545, 12.727069], [1.481614, 4.127844, 21.188247], [4.108854, 4.240748, 4.222253], [4.121772, 4.210398, 12.640781], [4.257071, 4.090016, 21.213384], [5.587581, 5.498783, 6.360797], [5.575579, 5.490988, 14.825658], [2.955918, 2.84444, 6.321936], [2.959729, 2.826479, 14.778306], [2.922623, 2.773306, 23.301616], [0.013077, -0.001753, 0.05459], [5.64365, 5.627061, 8.475741], [5.629298, 5.609627, 16.966231], [2.81765, 2.801061, 8.475741], [2.788532, 2.784373, 16.917874], [5.650262, 5.679292, 4.255565], [5.639475, 5.614591, 12.713612], [5.637822, 5.628134, 21.240268], [2.851474, 2.839185, 4.213353], [2.813475, 2.788591, 12.713612], [2.73656, 2.781275, 21.123688], [2.853561, 5.670666, 2.179109], [2.841547, 5.601817, 10.67656], [2.794774, 5.623741, 19.174623], [0.236094, 2.93753, 2.25232], [0.12677, 2.718565, 10.632744], [-0.211813, 2.903378, 19.145427], [2.790177, 0.00982, 6.277492], [2.785403, 5.627366, 14.750663], [5.517899, 2.91398, 6.339247], [5.50018, 2.858618, 14.79448], [5.333138, 2.817605, 23.096889], [1.430433, 1.344538, 25.283362], [1.390146, 1.34435, 33.298394], [1.394278, 1.307014, 41.29036], [4.266391, 1.357438, 25.283479], [4.216146, 1.344486, 33.298834], [4.210289, 1.306254, 41.290728], [4.232092, 1.482448, 0.199601], [1.435251, 4.180871, 25.29503], [1.389928, 4.17035, 33.298394], [1.392634, 4.124707, 41.290769], [4.274774, 4.157073, 25.286431], [4.215928, 4.170486, 33.298834], [4.212712, 4.12435, 41.291403], [4.108329, 4.263222, 0.127577], [5.632001, 5.588439, 27.296115], [5.62853, 5.583071, 35.296679], [5.629675, 5.577146, 43.272046], [2.810208, 2.758894, 27.298789], [2.803546, 2.757071, 35.296679], [2.801287, 2.748909, 43.298468], [1.354964, 1.345035, 29.299428], [1.390146, 1.34435, 37.294964], [1.395274, 1.373072, 45.288453], [4.184304, 1.344739, 29.299715], [4.216147, 1.344486, 37.294524], [4.212445, 1.374038, 45.284109], [1.355055, 4.174842, 29.298897], [1.389929, 4.17035, 37.294964], [1.394052, 4.189096, 45.294149], [4.184229, 4.174924, 29.298097], [4.215928, 4.170486, 37.294524], [4.209768, 4.189217, 45.287957], [5.650144, 5.558189, 23.329152], [5.61916, 5.584312, 31.30071], [5.629546, 5.583765, 39.29281], [5.615426, 5.601978, 47.237355], [2.794105, 2.758759, 31.305014], [2.80253, 2.757765, 39.29281], [2.81052, 2.745644, 47.330453], [5.520055, 5.595058, 25.315988], [5.629038, 5.583418, 33.298614], [5.629869, 5.697287, 41.305874], [2.669263, 2.766386, 25.246016], [2.803038, 2.757418, 33.298614], [2.803669, 2.865613, 41.261977], [2.851984, 2.816799, -0.025294], [5.749162, 5.586122, 29.312013], [5.629038, 5.583418, 37.294744], [5.628522, 5.453873, 45.316202], [2.924859, 2.759836, 29.273687], [2.803038, 2.757418, 37.294744], [2.80464, 2.632981, 45.239036], [2.807907, 5.58717, 27.299123], [2.802366, 5.583111, 35.296679], [2.802725, 5.570141, 43.284974], [5.632856, 2.762647, 27.298498], [5.62971, 2.757111, 35.296679], [5.629252, 2.752179, 43.28658], [2.763779, 5.599995, 23.230626], [2.831372, 5.58458, 31.308377], [2.80371, 5.583725, 39.29281], [2.803386, 5.546854, 47.291065], [5.655488, 2.758666, 31.307477], [5.628365, 2.757725, 39.29281], [5.638933, 2.71647, 47.307186]]}}, "run_times": ["r²SCAN relaxation of a strained layer in the DFT code, 4 runs (20 atoms): 16 to 90 s each on 16 vCPUs (AMD EPYC, Intel Xeon).", "r²SCAN bands and permittivity of a strained layer in the DFT code, 2 runs (20 atoms): 78 to 169 s each on 16 vCPUs (Intel Xeon).", "r²SCAN, HSE06, dielectric-dependent hybrid and spin–orbit levels of a strained layer in the DFT code, 2 runs (20 atoms): 92 to 283 s each on 16 vCPUs (AMD EPYC).", "r²SCAN relaxation of the superlattice (120 atoms): 413 s on 16 vCPUs (Intel Xeon)."]}